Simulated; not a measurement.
{"formula": "CoU2O6", "space_group": "P321", "property": "Bader charges", "method": {"name": "r²SCAN+U (U = 2.3 eV on Co and 1 eV on uranium), with Bader's analysis of the density", "program": "our DFT code", "known_error": "In our tests on over 100 crystals, our DFT code's and VASP's mean charges of an element differed by 0.01 e in the median, and by about 0.3 e at most, in perchlorates, where our DFT code's match a calculation with all the electrons."}, "notes": ["A Bader charge is not an oxidation state: in a salt it's usually smaller, and in an alloy it also counts how the atoms share the space.", "Our own script averages the atoms' charges, and gives any maximum of the density on a bond between two like atoms of a non-metal or metalloid to those atoms.", "The values leave out spin–orbit coupling.", "The remaining notes are on the crystal's structure and ground state.", "The ground state's moments on uranium are the spins alone, without the orbital moments that spin–orbit coupling brings. The real moments on uranium, and their order, may be quite different, or they may vanish.", "In our tests on oxides, the gap in r²SCAN with a U missed measured ones by 0.5 eV on average, and was about as often too wide as too narrow.", "With spin–orbit coupling a gap in r²SCAN+U is usually too narrow, so it needn't be nearer the real one than the gap without.", "r²SCAN+U can choose the wrong magnetic order, or give one to a crystal that really has none."], "values": {"mean_charges_e": {"Co": 1.43, "U": 2.89, "O": -1.2}, "mean_basin_volumes_Å3": {"Co": 9.1, "U": 15.5, "O": 13.5}}, "structure": {"cell": {"a": 9.172, "c": 4.988}, "sites": [["Co", "1a", 0, 0, 0], ["Co", "2d", "1/3", "2/3", 0.4946], ["U", "3e", 0.354, 0, 0], ["U", "3f", 0.6882, 0, 0.5], ["O", "6g", 0.1109, 0.5673, 0.2643], ["O", "6g", 0.1007, 0.2236, 0.2238], ["O", "6g", 0.2181, 0.4441, 0.7257]], "relaxed_in": "r²SCAN+U (U = 2.3 eV on Co and 1 eV on uranium)", "starting_structure": "a calculated one from the Materials Project"}, "ground_state": {"method": "r²SCAN+U", "program": "our DFT code", "energy_above_hull_meV_per_atom": 0, "magnetic_order": "ferrimagnetic"}, "run_times": {"this_property": ["Our DFT code, r²SCAN+U single point with Bader charges (27 atoms, 128 k-points, spin-polarised): 2.9 min on 16 vCPUs (AMD EPYC)."]}}